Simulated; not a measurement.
{"formula": "Ag2NpSe3", "space_group": "P31m", "property": "altermagnetism and spin splitting", "method": {"name": "r²SCAN+rVV10", "program": "dft", "known_error": "Its classing of a given order agreed with a second analysis for all 137 antiferromagnets in our tests, so it is as sure as the calculated order and structure."}, "notes": ["These values belong to the calculated collinear order, which may well not be the real one, and another order would have others.", "The values leave out spin–orbit coupling.", "The remaining notes are on the crystal's structure and ground state.", "A partly filled 5f shell has several states in r²SCAN, and a calculation can end in one that is up to 0.1 eV per atom above the lowest, with another gap and another ranking of the magnetic orders.", "The moments on neptunium are the spins alone, without the orbital moment, which opposes the spin and is usually as large or larger. The real moments on neptunium, and their order, may be quite different, or they may vanish.", "r²SCAN puts the filled 5f levels of neptunium too high and the empty ones too low, so the real gap may be much wider than r²SCAN's.", "r²SCAN+rVV10 can choose the wrong magnetic order, or give one to a crystal that really has none."], "caution": "The crystal's structure or ground state is in some doubt; see the notes after the results.", "structure": {"cell": {"a": 7.222, "c": 6.837}, "sites": [["Ag", "1a", 0, 0, 0], ["Ag", "3c", 0.344, 0, 0.4371], ["Np", "2b", "1/3", "2/3", 0.8279], ["Se", "3c", 0.3581, 0, 0.0599], ["Se", "3c", 0.6686, 0, 0.6032]], "relaxed_in": "r²SCAN+rVV10", "starting_structure": "a calculated one from the Alexandria database"}, "values": {"is_altermagnet": false, "largest_spin_moment_within_a_sphere_μB": 3.08, "best_other_order_less_best_altermagnet_meV_per_magnetic_atom": -3.7}, "ground_state": {"method": "r²SCAN+rVV10", "program": "dft", "energy_above_hull_meV_per_atom": 56, "magnetic_order": "antiferromagnetic"}, "notes_on_the_results": {"notes": ["In the calculated order, spins are opposed in 2/3 of the Np–Np pairs at 4.17 Å. The real crystal's pattern can be another.", "It isn't an altermagnet, since a translation takes one spin's atoms to the other's, which makes the two spins' bands the same at every k-point. Of the orders that were searched, the best altermagnet lies 3.7 meV per Np higher. That compares the best order of each sort on the structure and k-points of the search's rougher runs, and so leaves out what each gains by relaxing.", "The remaining notes are on the crystal's structure and ground state.", "In its magnetic order, a distortion shifts atoms by up to 0.01 Å, which is averaged out in the structure that is given."]}}